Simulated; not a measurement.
{"property": "binding energies and charge levels of a defect pair", "host": "cubic BN", "formula": "BN", "space_group": "F-43m", "defect": "Be on a site of B next to C on a site of B", "symbol": "Be_B–C_B", "method": "The defects' values and the gaps are calculated by DFT, and not measured. The main ones are the hybrid HSE06's, with PBE0's and r²SCAN's beside them where those were obtained. The program is the DFT code, a plane-wave PAW code, at 420 eV, with one mean-value k-point in each supercell. In every functional the cell is held at r²SCAN's lattice, and the host's sites and the distances between them are r²SCAN's. At each charge r²SCAN relaxed many starts in the small cell (sites, bonds made or broken, spins and random moves), and the best of those in the main cell. HSE06 then relaxed the best few at the charges that might be stable, with further starts where a carrier might settle on one atom. PBE0, whose gap is wider, relaxed HSE06's lowest states again. Charged cells have Kumagai and Oba's correction (Phys. Rev. B 89, 195205), by our own code, with the static permittivity. Band edges are the perfect crystal's in the same functional, a hybrid's from a coarse mesh plus r²SCAN's change to a fine one, and they aren't shifted to the measured gap. As a check of the size, r²SCAN's lowest structures were relaxed again in the large cell. There is no spin–orbit coupling, dispersion term or vibrational energy. Each run's spin is collinear and fixed. Open shells with no net spin were tried only on dangling bonds in a covalent crystal, or where some moments had turned over by themselves. Holes on separate anions were mostly tried only with parallel spins, so their net spin is undecided.", "known_error": "Against 60 measured levels of pairs, most of them in Si and none a deep one in an oxide, this method's HSE06 missed by 0.09 eV on average and by at most 0.42, so close levels or spins may be in the wrong order, and 14 of the 60 came out metastable or at or beyond a band's edge. Against 18 measured binding energies HSE06 missed by 0.21 eV on average and by at most 0.74, nearly always binding too strongly. Other functionals' values weren't checked against measurements. Levels in wide-gap oxides and nitrides are probably less sure, since they move with the share of exact exchange. The large cell moved about 95% of r²SCAN's levels and bindings by 0.09 eV or less, though it tends to move a layered host's further. Searching 61 defects again, with three times the random moves, found a lower state in HSE06 for 5 of them, by 0.2 to 0.5 eV, and at 7 of 183 stable charges.", "definitions": "The two parts are nearest neighbours of their kinds of site, and an interstitial lies beside its partner or on an atom beside it. A binding energy is the separate parts' energy less the pair's, so it's positive where they attract. At a fixed charge the parts share it in the cheapest way that their counted states allow, which may leave a hole (h⁺) or an electron (e⁻) to the crystal. At a given Fermi level each has its own stable charge, and electrons come and go at that level. A neutral defect is the lowest of its neutral state and its charged ones with their carriers given to the crystal, at the band's edge or self-trapped. Each charge has the lowest sites, shape and spin that were found for it, so a level may join states on unlike sites. Levels are thermodynamic. Stable charges, structures and unlabelled values are HSE06's. A level at or just beyond an edge is of a localised state, and may lie inside the real gap, above all where HSE06's is too narrow. Another functional's values are for the same charges, from its own valence band, and may lie outside its own gap. They're left out where no such state was obtained in it, or its lowest isn't counted. A state isn't counted if a carrier has over 30% of its weight spread on the far half of the atoms, so shallow, hydrogen-like levels are missing, and such a donor or acceptor shows as charged across the gap. Nor is one in which the host breaks down at an extreme charge, by joining its anions with more holes than the parts bring or by further atoms leaving their sites, though most that have a milder charge's shape do count, as do most pairs with v_O at +2. Such states weren't searched in full. A state's energy is its cell's less the perfect cell's, with its electrons exchanged at the valence band's top and no reservoir for its atoms. Its nearest atoms are in Å from its middle. An atom's moment is the spin in its share of the cell, which can be a neighbour's dangling bond's. A small v is a vacancy.", "notes_with_values_in_HSE06_unless_they_name_another_method": ["Some of these results are doubtful; see the notes after them."], "band_gap_eV": {"HSE06": 5.79, "PBE0": 6.56, "r2SCAN": 5.0}, "binding_energies": {"at_fixed_charge": [{"reaction": "Be_B(-1) + C_B(+1) → Be_B–C_B(0)", "binding_eV": {"HSE06": 0.82, "PBE0": 0.82, "r2SCAN": 0.8, "r2SCAN_in_the_large_cell": 0.79}}, {"reaction": "Be_B(-1) + C_B(-1) → Be_B–C_B(-2)", "binding_eV": {"HSE06": -0.2, "PBE0": -0.2, "r2SCAN": -0.21, "r2SCAN_in_the_large_cell": -0.22}}], "by_fermi_level_in_HSE06": [{"fermi_level": "the valence band's top", "reaction": "Be_B(-1) + C_B(+1) → Be_B–C_B(0)", "binding_eV": {"HSE06": 0.82}}, {"fermi_level": "mid-gap", "reaction": "Be_B(-1) + C_B(+1) → Be_B–C_B(0)", "binding_eV": {"HSE06": 0.82}}, {"fermi_level": "the conduction band's bottom", "reaction": "Be_B(-1) + C_B(-1) → Be_B–C_B(-2)", "binding_eV": {"HSE06": -0.2}}], "between_neutral_defects_in_HSE06": {"binding_eV": {"HSE06": 6.1}, "with_their_carriers_in_the_crystal": ["Be_B(-1)"]}, "further_apart_in_r2SCAN": {"charge": 0, "about": "Some pairings beyond nearest neighbours, on the nearest pair's kinds of site, each relaxed once at its spin, with no search. A negative energy means that it's bound more strongly.", "pairings": [{"sites_apart_Å": 3.61, "energy_above_the_nearest_pair_eV": {"r2SCAN": 0.22}}]}}, "stable_charges_in_HSE06": [0, -2], "charge_transition_levels": [{"transition": "(0/-2)", "above_valence_band_eV": {"HSE06": 5.66, "PBE0": 6.04, "r2SCAN": 5.03, "r2SCAN_in_the_large_cell": 5.03}, "below_conduction_band_in_HSE06_eV": 0.14}], "levels_of_metastable_charges_between": [{"transition": "(-1/-2)", "above_valence_band_eV": {"HSE06": 5.45, "r2SCAN": 4.95}, "below_conduction_band_in_HSE06_eV": 0.34}], "parts_alone": {"Be_B": {"stable_charges_in_HSE06": [-1], "charge_transition_levels": []}, "C_B": {"stable_charges_in_HSE06": [1, -1], "charge_transition_levels": [{"transition": "(+1/-1)", "above_valence_band_eV": {"HSE06": 5.15, "PBE0": 5.53, "r2SCAN": 4.53, "r2SCAN_in_the_large_cell": 4.52}, "below_conduction_band_in_HSE06_eV": 0.65}], "levels_of_metastable_charges_between": [{"transition": "(+1/0)", "above_valence_band_eV": {"HSE06": 5.28, "PBE0": 5.66, "r2SCAN": 4.53, "r2SCAN_in_the_large_cell": 4.54}, "below_conduction_band_in_HSE06_eV": 0.52}, {"transition": "(0/-1)", "above_valence_band_eV": {"HSE06": 5.02, "PBE0": 5.39, "r2SCAN": 4.52, "r2SCAN_in_the_large_cell": 4.51}, "below_conduction_band_in_HSE06_eV": 0.77}]}}, "states": [{"method": "HSE06", "charge": 0, "stable_for_fermi_levels_eV": [0.0, 5.66], "net_spin_μB": 0, "structure": "One Be lies on a 4-fold site of B, with 4 N at 1.64 to 1.69 Å. One C lies on a 4-fold site of B, with 4 N at 1.46 to 1.51 Å. Those two atoms are 2.57 Å apart.", "energy_eV": {"HSE06": -27.552}, "of_which_Kumagai_Oba_correction_eV": 0, "nearest_atoms": ["Be -0.91 0.91 0.02", "C 0.91 -0.91 -0.02", "N 0.09 -0.09 -0.90", "N 1.79 -1.79 -0.87", "N 1.78 -0.04 0.87", "N 0.04 -1.78 0.87", "N 0.05 1.85 0.96", "N -1.85 1.85 -0.95", "N -1.85 -0.05 0.96"]}, {"method": "HSE06", "charge": -1, "stable_for_fermi_levels_eV": null, "net_spin_μB": 1, "structure": "One Be lies on a 4-fold site of B, with 4 N at 1.64 to 1.68 Å. One C lies 0.32 Å from a 4-fold site of B, with 3 N at 1.42 to 1.46 Å. Those two atoms are 2.58 Å apart. Its largest moments, in μB, are 0.56 on C and 0.19 on N.", "energy_eV": {"HSE06": -21.689}, "of_which_Kumagai_Oba_correction_eV": 0.262}, {"method": "HSE06", "charge": -2, "stable_for_fermi_levels_eV": [5.66, 5.79], "net_spin_μB": 0, "structure": "One Be lies on a 4-fold site of B, with 4 N at 1.65 to 1.67 Å. One C lies 0.67 Å from a 4-fold site of B, with 3 N at 1.45 to 1.50 Å and 1 B at 1.59 Å. Those two atoms are 2.67 Å apart. Of the host's other atoms, these have drawn apart: N–B from 1.56 to 2.13 Å.", "energy_eV": {"HSE06": -16.236}, "of_which_Kumagai_Oba_correction_eV": 0.953, "nearest_atoms": ["Be -0.73 -1.10 -0.22", "C 0.73 1.10 0.22", "N 0.17 -0.11 0.78", "N 2.03 1.59 0.69", "N 0.13 1.62 -1.05", "B 0.78 2.23 1.33", "N 0.21 -2.07 -1.16", "N -1.70 -0.16 -1.15", "N -1.70 -2.06 0.75", "B -0.80 0.67 1.65", "B -0.82 2.54 -0.21"], "next_state_found": {"method": "HSE06", "higher_by_eV": {"HSE06": 0.08}, "net_spin_μB": 0, "structure": "One Be lies on a 4-fold site of B, with 4 N at 1.64 to 1.67 Å. One C lies 0.67 Å from a 4-fold site of B, with 3 N at 1.45 to 1.49 Å and 1 B at 1.59 Å. Those two atoms are 2.63 Å apart. Of the host's other atoms, these have drawn apart: B–N from 1.56 to 2.17 Å."}}], "search": {"charges_tried": [-4, -3, -2, -1, 0, 1, 2], "r2SCAN_relaxations_in_the_small_cell": 355, "r2SCAN_relaxations_in_the_main_cell": 25, "HSE06_relaxations": 11}, "host_crystal": {"lattice": "relaxed in r²SCAN", "primitive_cell_Å": ["1.8048 -1.8048 0.0000", "-1.8048 0.0000 -1.8048", "1.8048 1.8048 0.0000"], "atoms_Å": ["B 0.0000 0.0000 0.0000", "N 0.9024 -0.9024 -0.9024"], "static_permittivity_in_r2SCAN_xx_yy_zz": [6.9, 6.9, 6.9], "supercells": {"small": {"atoms": 96, "nearest_image_Å": 8.8}, "main": {"atoms": 216, "nearest_image_Å": 10.8, "matrix": [[-3, 0, 3], [-3, 0, -3], [-3, -6, -3]], "k_point": [0.23, -0.23, -0.25]}, "large": {"atoms": 512, "nearest_image_Å": 14.4}}}, "notes_on_the_results": {"notes_with_values_in_HSE06_unless_they_name_another_method": ["Be_B(+1) has a state whose carrier is too diffuse for this cell (37% of it is on the far half of the atoms), which isn't counted. As the cell gives it, it would be stable by up to 0.19 eV, so a level near that band may be missing.", "Be_B(0) has a state whose carrier is too diffuse for this cell (32% of it is on the far half of the atoms), which isn't counted. As the cell gives it, it would be stable by up to 0.30 eV, so a level near that band may be missing."]}, "run_times": ["search of many r²SCAN relaxations, four at a time, in the small cell, 11 runs (96 atoms): 372 to 782 s each on 16 vCPUs (AMD EPYC).", "r²SCAN relaxation, in the main cell, 27 runs: 24 to 100 s each on 8 vCPUs (AMD EPYC, Intel Xeon).", "HSE06 band edges, in the primitive cell (2 atoms): 5 s on 32 vCPUs (AMD EPYC).", "r²SCAN band edges, in the primitive cell, 2 runs (2 atoms): 6 to 28 s each on 32 vCPUs (AMD EPYC).", "HSE06 relaxation, in the main cell, 12 runs: 4 to 12 s each on one H100.", "r²SCAN relaxation, in the large cell, 3 runs: 4 to 6 s each on one H100.", "PBE0 relaxation, in the main cell, 3 runs: 4 to 5 s each on one H100.", "PBE0 band edges, in the primitive cell (2 atoms): 5 s on 32 vCPUs (AMD EPYC)."]}